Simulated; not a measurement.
{"formula": "LaCoSeO6", "space_group": "P312", "property": "surface energy and band edges", "of": {"face": "(1 0 -1 1)", "terminations": ["2 O, with Co at 0.49 Å beneath it as cut", "O, with O at 0.13 Å and Se at 0.53 Å beneath it as cut"]}, "method": {"name": "r²SCAN+U (U = 2.3 eV on Co) on a slab", "program": "dft"}, "notes": ["The cut breaks 6.1 La–O (2.43 Å), 3.0 Co–O (1.90 Å) and 3.0 Se–O (1.80 Å) bonds per nm², for the two new faces together.", "The slab's two sides differ, so its energy and stress are their means, and any pair of numbers is in the order of the terminations.", "With a U, the d or f electrons at a face may have several states, and no other was sought.", "The slab is bare and stoichiometric. A learned potential (PET-OMat) chose its cut.", "The remaining notes are on the crystal's structure and ground state.", "In a compound of low-spin Fe, Co or Ni without moments, the gap in r²SCAN+U can be too wide as well as too narrow."], "caution": "Some of these results are doubtful; see the notes after them.", "values": {"mean_surface_energy_J_per_m2": null, "ionisation_energy_eV": null, "electron_affinity_eV": null}, "structure": {"cell": {"a": 4.898, "c": 5.225}, "sites": [["La", "1a", 0, 0, 0], ["Co", "1d", "1/3", "2/3", 0.5], ["Se", "1f", "2/3", "1/3", 0.5], ["O", "6l", 0.383, 0.0144, 0.6968]], "relaxed_in": "r²SCAN+U (U = 2.3 eV on Co)", "starting_structure": "a guess, made by putting other elements into another crystal's structure, and relaxing or resizing it with learned potentials", "slab": {"atoms": 54, "thickness_A": 19.8, "surface_cell": {"a": 4.9, "b": 7.16, "gamma": 70.0}}}, "ground_state": {"method": "r²SCAN+U", "program": "dft", "energy_above_hull_meV_per_atom": 38, "magnetic_order": "none"}, "notes_on_the_results": {"notes": ["As cut, the slab has an electric field inside, from a polar cut or from charge that passes between its sides, and it wasn't relaxed. Another termination of this face needn't have one. Such a field tilts a slab's levels, and makes its energy depend on its thickness. So its figures are unreliable, and none is given as a value."], "on_the_method": {"known_error": "None applies, since it gives no value."}}, "run_times": {"this_property": ["The learned potential PET-OMat, first guess at the structure, which DFT may not use (9 atoms): 9 s on 4 vCPUs (Intel Xeon).", "The learned potential PET-OMat, screening and relaxations of candidate slabs, 4 runs (at most 128 atoms): from 83 s (1 face) to 6.5 min (13 faces) on 16 vCPUs (AMD EPYC), summing to 11 min.", "r²SCAN+U relaxation in a fixed cell, 6 runs (cell with vacuum): from 21 s (27 atoms, 16 k-points, 6 steps) to 1.9 min (81 atoms, 6 k-points, 9 steps) on 16 vCPUs (Intel Xeon), summing to 5.8 min.", "r²SCAN+U single point, 12 runs: from 22 s (45 atoms, 20 k-points, cell with vacuum) to 11 min (108 atoms, 48 k-points, cell with vacuum) on 16 vCPUs (Intel Xeon), summing to 24 min.", "r²SCAN+U single point, 9 runs: from 14 s (9 atoms, 126 k-points) to 52 s (27 atoms, 20 k-points, cell with vacuum) on 4 vCPUs (Intel Xeon), summing to 4.0 min.", "r²SCAN+U single point with band energies, 3 runs (cell with vacuum): from 46 s (45 atoms, 20 k-points, bands at 38 k-points) to 2.1 min (81 atoms, 9 k-points, bands at 16 k-points) on 16 vCPUs (Intel Xeon), summing to 4.9 min.", "r²SCAN+U single point with band energies, 2 runs (9 atoms, bands at 1 k-point): 6 s (96 k-points) and 6 s (81 k-points) on 4 vCPUs (Intel Xeon).", "HSE06 single point with band energies (9 atoms, 96 k-points, bands at 3 k-points): 21 s on 16 vCPUs (AMD EPYC).", "HSE06 single point, 3 runs (cell with vacuum): from 36 s (27 atoms, 9 k-points) to 73 s (45 atoms, 6 k-points) on 16 vCPUs (Intel Xeon), summing to 2.8 min.", "Together these used 13 vCPU-hours.", "These runs were for 5 cuts of its faces together."]}}